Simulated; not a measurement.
{"formula": "La2Mn2O3Se2", "space_group": "I4/mmm", "property": "lattice thermal conductivity", "of": {"temperature_K": 600}, "method": {"name": "the phonons' Boltzmann equation with three-phonon, four-phonon and isotope scattering but none by spins, and wave-like tunnelling between branches, on forces from r²SCAN", "program": "The DFT code, phono3py 4.13 and FourPhonon 1.3, with our own scripts for the force constants", "known_error": "In our tests near 300 K, some in PBEsol, crystals that were too anharmonic for this method or had imaginary modes came out at 0.3 to 4 times the measured value."}, "notes": ["The crystal is taken as perfectly ordered, and any mixing of its elements on one kind of site, as in a solid solution, would usually lower the conductivity, and greatly if their masses differ widely.", "The forces are those of the antiferromagnetic state that was calculated, at 0 K. Heat that the spins carry is left out, and so is their scattering of phonons. That scattering would lower the lattice's part, above all where the spins are disordered. In our test at 300 K, MnF₂, MnO and MnTe, and NiO and Fe₂O₃ with a U, came out at 0.7 to 1.4 times their measured conductivities, but Cr₂O₃ at 3.4 times.", "An element's sites are numbered in the order in which the structure lists them.", "Wavevectors q are in the reciprocal axes of the conventional cell.", "The remaining notes are on the crystal's structure and ground state.", "r²SCAN can choose the wrong magnetic order, or give one to a crystal that really has none."], "caution": "Some of these results are doubtful; see the notes after them.", "structure": {"cell": {"a": 4.11, "c": 19.154}, "sites": [["La", "4e", 0, 0, 0.1867], ["Mn", "4c", 0, 0.5, 0], ["O", "2a", 0, 0, 0], ["O", "4d", 0, 0.5, 0.25], ["Se", "4e", 0, 0, 0.401]], "relaxed_in": "r²SCAN", "starting_structure": "a calculated one from the Materials Project"}, "values": {"conductivity_W_per_m_K": null}, "ground_state": {"method": "r²SCAN", "program": "dft", "energy_above_hull_meV_per_atom": 0, "magnetic_order": "antiferromagnetic"}, "notes_on_the_results": {"notes": ["The conductivity isn't settled, since at 600 K the calculated widths of its phonons are on average 13.1% of their frequencies, and we trust this perturbation theory only up to 8%. Without four-phonon scattering, whose calculated rates are unsure once they are so high, the mean width would be 7.7%. The fitted force constants give no imaginary phonon.", "The solution itself came to 1.38 W/(m K), as a mean over directions. That and the figures below may be far off, and count as no values. In our tests, crystals that were too anharmonic mostly came out at 0.4 to 0.9 times their measured conductivities, but CuI at 4 times. The force constants were fitted to the forces in 86 randomly displaced supercells, with Born charges found by perturbation theory with PBEsol+U, on the crystal as relaxed in that, with a U of 3.9 eV on Mn.", "By direction, the solution came to 1.81 W/(m K) in the plane of a and b, and 0.51 along c.", "The heat capacity is 2.24 MJ/(m³ K). In displacements as large as classical thermal motion's, the cubic forces are 23% of the harmonic ones. The strongest bonds set that figure, which says little of a loosely held atom. Over all the modes, most of which carry little heat, the phonons' widths are on average 13.1% of their frequencies, and would be 7.7% without four-phonon scattering. Four-phonon collisions make 25% of the scattering of those that carry the heat.", "Half of the heat is carried by phonons below 94 cm⁻¹, and nine tenths below 362, in a spectrum that reaches 520. Half is carried by free paths of over 1.7 nm, in modes that hold 5.2% of the heat capacity. Half is carried by phonons that are faster than 2.7 km/s, and half by those that live longer than 0.78 ps. These medians follow whichever modes still carry the heat, so more scattering can raise them. Those figures are of the mean over directions. In the worst one, half of the heat is carried by modes that hold 0.19% of the heat capacity, and the carriers' velocities have a median component that way of 1.4 km/s, and their lifetimes a median of 3.5 ps. In the best, those are 3.3%, 2.3 km/s and 0.66 ps.", "By frequency, in steps of 50 cm⁻¹ from zero, the shares of the heat are 32, 21, 8, 5, 4, 3, 13 and 9%, with 5% above 400. By branch, counted from the lowest at each wavevector, the first 6 carry 9, 20, 11, 3, 4 and 4%, and the other 21 together 48%.", "These are the 8 modes with the largest shares of the heat on this mesh of 1,014 wavevectors, each with its number of equivalent wavevectors, its frequency, speed and lifetime, and their joint share: branch 2 at q = (1/13, 0, 0), ×4, 20 cm⁻¹, 3.2 km/s, 44 ps, 7.9%; branch 3 at q = (1/13, 0, 0), ×4, 33 cm⁻¹, 5.0 km/s, 7.7 ps, 3.5%; branch 2 at q = (1/13, 0, 1/3), ×8, 25 cm⁻¹, 2.9 km/s, 8.7 ps, 2.2%; branch 3 at q = (1/13, 0, 1/3), ×8, 39 cm⁻¹, 4.4 km/s, 3.0 ps, 1.8%; branch 2 at q = (2/13, 0, 0), ×4, 39 cm⁻¹, 3.0 km/s, 11 ps, 1.2%; branch 1 at q = (1/13, 0, 1/3), ×8, 20 cm⁻¹, 2.3 km/s, 7.8 ps, 1.2%; branch 2 at q = (2/13, 0, 1/3), ×8, 42 cm⁻¹, 2.9 km/s, 4.8 ps, 0.9%; branch 1 at q = (1/13, 0, 0), ×4, 16 cm⁻¹, 2.5 km/s, 8.4 ps, 0.9%. The modes nearest Γ also stand for the longer waves that the mesh misses, so their shares, and those of the lowest frequencies, depend on the mesh. The four-phonon rates are sampled at random, so the lifetime and share of a mode that is scattered mostly that way can be far off.", "It would be 38% higher without four-phonon scattering, the same with one isotope of each element, and 1% lower by relaxation times, which treat every collision as resisting the flow. Tunnelling between modes gives 22% of it, or 0.30 W/(m K), which is left out of the shares of the heat above. Our own correction for the longest sound waves, which phono3py's mesh samples poorly, gives 7% of the conductivity. In grains of 100 nm, whose walls scatter every phonon, it is 1.26 W/(m K), or 91% as much. Of the heat in those grains, tunnelling aside, half is carried below 103 cm⁻¹ and nine tenths below 371, and the lowest three branches carry 34%. With the bulk crystal's tunnelling, the conductivity within such a grain is 1.65 W/(m K) along a, 1.65 along b and 0.47 along c. Tunnelling isn't calculated again for the mean values without four-phonon scattering, with one isotope of each element and in grains, but is held at 0.30 W/(m K).", "By the fitted force constants, the lowest optical mode at Γ is 60 cm⁻¹, moving the atoms mostly along c, with 43% of its kinetic energy on La, 21% on Se, 21% on O (20% on O1) and 14% on Mn; and the lowest mode of the waves that double the cell, at the zone-boundary point q = (0, 0, 1), is 36 cm⁻¹, moving the atoms mostly perpendicular to c, with 82% of its kinetic energy on La. Under 40 cm⁻¹ the fit can be off by tens of cm⁻¹, and can hide a weak instability.", "At 600 K its phonons are strongly damped. Heat then also shifts their frequencies, which is left out, and can change the value by a third or more.", "A separate calculation of its harmonic spectrum, by frozen waves, found no imaginary mode at its own wavevectors.", "The remaining notes are on the crystal's structure and ground state.", "Without a U, the gap in r²SCAN of a compound with moments on an open d shell can be several times too narrow."]}, "run_times": {"this_property": ["Drawing of randomly displaced supercells: 2 s on 4 vCPUs (AMD EPYC).", "r²SCAN single point, 90 runs (spin-polarised): from 12 s (27 atoms, 12 k-points) to 63 s (45 atoms, 3×3×3 k-mesh) on 16 vCPUs (AMD EPYC), summing to 34 min.", "PBEsol+U single point, 2 runs (9 atoms, spin-polarised): 10 s (64 k-points) and 34 s (243 k-points) on 4 vCPUs (AMD EPYC).", "PBEsol+U relaxation (9 atoms, 64 k-points, spin-polarised, 6 steps): 35 s on 4 vCPUs (AMD EPYC).", "PBEsol+U single point with band energies (9 atoms, 243 k-points, bands at 94 k-points, spin-polarised): 11 s on 16 vCPUs (AMD EPYC).", "PBEsol+U single point with band energies, 2 runs (9 atoms, 243 k-points, spin-polarised): 24 s (bands at 30 k-points) and 26 s (bands at 48 k-points) on 4 vCPUs (AMD EPYC).", "PBEsol+U DFPT permittivity and Born charges with their ground state (9 atoms, 100 k-points, 240-point k-mesh for the field's response in a reduced basis, 400-point k-mesh for the sum of the electric susceptibility, spin-polarised): 4.0 min on 16 vCPUs (AMD EPYC).", "phono3py and FourPhonon, phonon Boltzmann transport with three-phonon scattering and randomly sampled four-phonon processes, after a fit of force constants to given forces (9 atoms, 1,014 three-phonon q-points): 3.6 min on 16 vCPUs (AMD EPYC).", "Together these used 11 vCPU-hours."]}}